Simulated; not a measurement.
{"formula": "BaZn2In9", "space_group": "P6/mmm", "property": "plasma frequency and Fermi velocity", "method": {"name": "r²SCAN", "program": "The DFT code and BoltzTraP2 26.3.1", "known_error": "In our tests on 28 metals, its plasma frequencies missed the measured ones by 13% in the median and were mostly too high, most of all in the magnets Fe and FeSn, at 1.7 and 2.6 times the measured."}, "notes": ["BoltzTraP2 interpolated the bands from 2635 irreducible k-points. The sums over the Fermi surface are at 300 K, without spin–orbit coupling. The plasma frequency is Drude's, unscreened. All electrons are taken to have one mean free path λ, which isn't calculated. Correlations that make electrons heavier are left out."], "structure": {"cell": {"a": 9.205, "c": 4.39}, "sites": [["Ba", "1a", 0, 0, 0], ["Zn", "2c", "1/3", "2/3", 0], ["In", "3f", 0.5, 0, 0], ["In", "6m", 0.2019, 0.4038, 0.5]], "relaxed_in": "r²SCAN", "starting_structure": "a calculated one from the Alexandria database"}, "values": {"plasma_frequency_eV": 5.58, "rms_fermi_velocity_1e5_m_per_s": 8.65, "resistivity_times_mean_free_path_1e-16_ohm_m2": 14.5, "lowest_plasma_frequency_eV": 5.53, "highest_plasma_frequency_eV": 5.68, "resistivity_times_mean_free_path_along_best_axis_1e-16_ohm_m2": 13.3, "resistivity_times_mean_free_path_along_worst_axis_1e-16_ohm_m2": 15.1}, "ground_state": {"method": "r²SCAN", "program": "dft", "energy_above_hull_meV_per_atom": 115, "magnetic_order": "none"}, "notes_on_the_results": {"notes": ["The plasma frequency is 5.53 eV in the ab plane and 5.68 along c, with a root mean square of 5.58. On their own k-mesh, these sums have 0.43 states per eV and atom at the Fermi level.", "The resistivity times λ is 15.1 × 10⁻¹⁶ Ω m² in the ab plane and 13.3 along c, with a harmonic mean of 14.5."]}, "run_times": {"this_property": ["r²SCAN single point with band energies (12 atoms, 225 k-points, bands at 30 k-points): 20 s on 4 vCPUs (Intel Xeon).", "r²SCAN single point with band energies, 11 runs (12 atoms, 225 k-points): from 7 s (bands at 154 k-points) to 64 s (bands at 1,318 k-points) on 16 vCPUs, summing to 4.6 min.", "BoltzTraP2, band interpolation and Boltzmann transport, 6 runs (12 atoms, 8 bands): from 13 s (30 irreducible k-points) to 99 s (2,635 irreducible k-points) on 4 vCPUs (AMD EPYC), summing to 3.1 min.", "Together these used 88 vCPU-minutes."]}}